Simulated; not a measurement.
{"film": "amorphous Ga–Zn oxide (Ga:Zn = 1:2)", "defect": "an oxygen vacancy", "method": "Plane-wave PAW DFT in VASP 6.6.1, with the potentials In_d, Ga_d_GW, Zn, O and H, at 450 eV, in a periodic amorphous cell of about 72 metal atoms, made self-consistent at the one k-point (¼, ¼, ¼). Each run begins with a rough one in PBEsol, which in a charged cell gives a BRMIX warning, as it starts from neutral atoms. Every run is a single point at a structure that r²SCAN relaxed in our DFT code, in a cell that a learned potential had quenched. A defect's structure is a minimum from a search about one site. It needn't be the lowest there, nor its charge the stable one. The cell has one defect for about 100 O, and a uniform background cancels any charge. Its O are matched to the perfect film's by the least movement, which also names any vacant site, and a distance from the defect is from the nearest of that site and its H. r²SCAN and LAK are meta-GGAs, and HSE06 is a screened hybrid. A hyperfine coupling, as ESR or ENDOR sees it, is between the cell's one unpaired electron and a nucleus, with the atoms at rest, scalar relativity and no spin–orbit coupling. It has an isotropic (Fermi contact) part and a dipolar one, and its principal values include both. The core's polarisation is included for O, and left out for the metals. The nuclear g-factors are 5.586 for ¹H, −0.758 for ¹⁷O, 1.231 for ¹¹⁵In, 1.344 for ⁶⁹Ga and 0.350 for ⁶⁷Zn, from PySCF's table. An atom's spin is that within its own sphere, so the atoms' spins add up to less than one, and H's small sphere holds only about 37% of a neutral H atom's. The spread is the share of the atoms over which the spin lies, by the participation ratio of their spins' sizes. The pattern's standard deviation is that in field of all the ESR lines together, resolved splittings included, from the couplings of all the cell's In, Ga and H, taken as those isotopes, over all directions, at a g of 2 and in a much greater field. It isn't one line's width, and where one nucleus gives most of it, ESR may see separate lines. In, Ga and Zn count as bonded to O within 2.65, 2.35 and 2.5 Å, and to H within 2.45, 2.2 and 2.25, and H to O within 1.3.", "film's_making": "The film is modelled by 7 cubic, periodic and stoichiometric cells of 156 atoms, with no surface and no hydrogen of their own. A learned potential cooled each from a melt, at 30 K/ps from 1,900 to 700 K, at no pressure. Most compositions were cooled more slowly, but those like this one then tend to crystallise. 1 more of this film's cells was dropped for beginning to crystallise. r²SCAN relaxed the cells to zero pressure, though a cube keeps a shear stress of about 1 GPa, and aged them: it put a vacancy (neutral, and +2) or a proton at each O, or a hydride beside each metal atom, relaxed, undid that and relaxed again, and kept any form that was over 0.04 eV lower with no O–O or metal–metal bond. A wider search can still find lower ones. A sputtered or ALD film isn't made so, and its structure may differ.", "known_errors": "Such a form is almost never the stable one, and many sites have none. Of about 2,100, 99% lay over the mean of the two neighbouring charges in HSE06, and a neutral H atom by 1.7 to 3.2 eV. In eight small radicals in r²SCAN, each element's largest principal values were on average within 3% of those of PySCF with all electrons. In another, whose spin lies in a p orbital of O, r²SCAN's isotropic part there was 50% too large, and HSE06's 4%. At a Zn with spin in its d shell, the core's term that is left out can exceed the isotropic coupling. In six defects' cells in r²SCAN, four k-points moved the largest isotropic coupling by at most 3%, though in three the gap closed, so a larger cell, which wasn't tried, might not hold the electron so. LAK's and HSE06's values are at r²SCAN's structure, and would differ at their own. No second code has repeated a film.", "lab_check": "Against the largest principal values at ten nuclei, of interstitial Zn in ZnSe, H in CaF₂, muonium in MgO and the radicals ZnH, GaO and InO, HSE06's median miss was 5%, with eight within 30%, which passes our bars of 15% and three quarters. r²SCAN's was 5%, and LAK's 6%. But the only Ga and In among them, in GaO and InO, were 46 and 68% too small in HSE06, 30 and 44% in r²SCAN, and 10 and 12% in LAK. We found no measured coupling of a vacancy, or in a film.", "series": "Hyperfine couplings: oxygen vacancies in amorphous Ga–Zn oxide (Ga:Zn = 1:2)", "cell": {"name": "cell 2, site 131", "atoms_with_no_defect": "Ga24 Zn48 O84", "side_Å": 12.45, "film's_density_g/cm³": 5.14}, "charge": "+1", "metals_about_the_vacant_site_in_the_perfect_film": "Ga2Zn", "atoms_within_4_Å_of_the_defect_or_described_below,_by_their_numbers_in_this_cell,_xyz_in_Å": "the vacant site: 0.00 0.00 0.00; Ga 2: 1.55 0.41 0.58; Ga 23: -1.28 0.65 1.00; Zn 37: -0.68 -1.70 -1.23; O 115: 1.99 1.13 -1.10; Zn 41: 0.58 0.75 -2.53; O 122: -2.06 1.83 -0.10; O 130: 1.24 -2.29 -1.16; O 110: -2.37 -0.74 1.52; O 79: 2.48 -0.92 1.31; O 84: -0.64 1.48 2.50; O 141: -2.43 -1.02 -1.45; O 104: -0.85 -3.03 0.35; O 81: 2.04 2.05 1.32; O 123: -0.10 -0.97 -3.15; O 76: -0.68 2.17 -2.72; Zn 26: -1.55 -2.39 2.13; Ga 4: 0.93 -3.59 0.13; Ga 20: 2.01 3.20 -0.30; Zn 59: 0.66 3.00 2.36; Zn 53: 1.91 -1.88 2.88; Zn 42: -3.94 1.86 -0.42", "about_this_form": ["A wider search in r²SCAN has since found a lower form at this site and charge."], "electrons": "one more than O²⁻, OH⁻, H⁻ and H₂ need", "spin's_spread": {"r²SCAN": 0.07, "LAK": 0.068, "HSE06": 0.059}, "atom_with_the_most_spin_in_its_sphere": {"r²SCAN": "Ga 2", "LAK": "Ga 2", "HSE06": "Ga 2"}, "nuclei,_which_are_any_H_and_the_atoms_with_the_most_spin_or_contact_density": [{"nucleus": "⁶⁹Ga of atom 2", "from_the_defect_Å": 1.71, "moved_from_there_Å": 0.18, "spin_in_s,_p_and_d": {"r²SCAN": "0.044 0.080 0.013", "LAK": "0.045 0.081 0.012", "HSE06": "0.047 0.087 0.014"}, "isotropic_coupling_MHz": {"r²SCAN": 816, "LAK": 842, "HSE06": 860}, "principal_values_MHz": {"r²SCAN": [758, 763, 926], "LAK": [780, 784, 961], "HSE06": [798, 803, 978]}}, {"nucleus": "⁶⁹Ga of atom 23", "neighbours": "O at 1.79, 1.83 and 1.84 Å; nearest metal Ga at 2.88 Å", "from_the_defect_Å": 1.75, "in_the_perfect_film": "O at 1.79, 1.85, 1.85 and 1.86 Å; nearest metal Zn at 3.07 Å", "moved_from_there_Å": 0.14, "spin_in_s,_p_and_d": {"r²SCAN": "0.019 0.056 0.016", "LAK": "0.019 0.056 0.016", "HSE06": "0.022 0.063 0.017"}, "isotropic_coupling_MHz": {"r²SCAN": 345, "LAK": 339, "HSE06": 380}, "principal_values_MHz": {"r²SCAN": [301, 302, 433], "LAK": [290, 291, 434], "HSE06": [332, 334, 475]}}, {"nucleus": "¹⁷O of atom 84", "neighbours_(and_how_many_O_each_metal_has)": "Ga at 1.83 Å (3 O), Zn at 2.00 Å (4 O), Zn at 2.07 Å (4 O), Ga at 2.13 Å (5 O)", "from_the_defect_Å": 2.98, "in_the_perfect_film": "Ga at 1.85 Å (4 O), Zn at 1.98 Å (4 O), Zn at 2.02 Å (4 O), Ga at 2.17 Å (5 O)", "moved_from_there_Å": 0.09, "spin_in_s,_p_and_d": {"r²SCAN": "0.003 0.072 0.000", "LAK": "0.004 0.073 0.000", "HSE06": "0.004 0.070 0.000"}, "isotropic_coupling_MHz": {"r²SCAN": -27.8, "LAK": -32.7, "HSE06": -27.8}, "principal_values_MHz": {"r²SCAN": [-13.2, -13.6, -56.7], "LAK": [-18.6, -19.2, -60.3], "HSE06": [-13.5, -13.7, -56.2]}}, {"nucleus": "¹⁷O of atom 79", "from_the_defect_Å": 2.95, "moved_from_there_Å": 0.15, "spin_in_s,_p_and_d": {"r²SCAN": "0.002 0.059 0.000", "LAK": "0.003 0.061 0.000", "HSE06": "0.003 0.056 0.000"}, "isotropic_coupling_MHz": {"r²SCAN": -20.5, "HSE06": -19.1}, "principal_values_MHz": {"r²SCAN": [-8.4, -8.8, -44.3], "LAK": [-11.3, -11.7, -46.4], "HSE06": [-7.5, -7.9, -41.8]}}, {"nucleus": "⁶⁷Zn of atom 37", "neighbours": "O at 1.89, 2.01, 2.07 and 2.14 Å; nearest metal Zn at 2.79 Å", "from_the_defect_Å": 2.21, "in_the_perfect_film": "O at 1.94, 1.99, 2.09, 2.13 and 2.15 Å; nearest metal Zn at 2.83 Å", "moved_from_there_Å": 0.22, "spin_in_s,_p_and_d": {"r²SCAN": "-0.001 0.002 0.007", "LAK": "-0.002 0.002 0.008", "HSE06": "-0.001 0.003 0.006"}, "isotropic_coupling_MHz": {"r²SCAN": -6.3, "LAK": -9.5, "HSE06": -4.1}, "principal_values_MHz": {"r²SCAN": [-3.9, -6.6, -8.5], "LAK": [-6.8, -9.9, -11.7], "HSE06": [-1.6, -4.7, -6.1]}}, {"nucleus": "⁶⁷Zn of atom 42", "neighbours": "O at 1.91, 1.97, 1.97 and 2.02 Å; nearest metal Zn at 2.74 Å", "from_the_defect_Å": 4.38, "in_the_perfect_film": "O at 1.87, 1.97, 1.97 and 2.00 Å; nearest metal Zn at 2.71 Å", "moved_from_there_Å": 0.12, "spin_in_s,_p_and_d": {"r²SCAN": "0.001 0.002 0.003", "LAK": "0.001 0.002 0.003", "HSE06": "0.001 0.002 0.002"}, "isotropic_coupling_MHz": {"r²SCAN": 4.6, "LAK": 5.0, "HSE06": 4.8}, "principal_values_MHz": {"r²SCAN": [3.6, 3.8, 6.4], "LAK": [4.1, 4.2, 6.8], "HSE06": [4.1, 4.2, 6.2]}}], "ESR_pattern's_standard_deviation_mT": {"whole": {"r²SCAN": 35.6, "LAK": 36.5, "HSE06": 37.8}, "without_the_nucleus_that_adds_most": {"r²SCAN": 14.0, "LAK": 13.8, "HSE06": 15.4}}, "run_times": ["r²SCAN single point with spin, and hyperfine couplings, in VASP (155 atoms): 1,460 s on 16 vCPUs (AMD EPYC).", "LAK single point with spin, and hyperfine couplings, in VASP (155 atoms): 1,111 s on 16 vCPUs (Intel Xeon).", "HSE06 single point with spin, and hyperfine couplings, in VASP (155 atoms): 3,775 s on 32 vCPUs (AMD EPYC)."]}